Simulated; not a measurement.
{"formula": "Nd3ReO7", "space_group": "Cmcm", "property": "electronic permittivity and Born charges", "method": {"name": "HSE06 perturbation theory, with the ions held, on the structure from r²SCAN, in its magnetic order", "program": "our DFT code", "known_error": "In our tests of HSE06 on 15 magnetic insulators, beside four in which it gave no value or didn't finish, the electronic permittivity was typically 6% from the measured one, and no crystal's mean error was much over 10%, except in two compounds of Eu, whose values were 20 and 51% too high, but no tested crystal had 4f in the core or had a moment on a 4d or 5d metal."}, "notes": ["The indices and the reflectance, at normal incidence, hold well below the gap and above the vibrations, and the polarisability is by Clausius and Mossotti's relation. A single permittivity is a mean over directions, and the single index and the reflectance follow from the mean electronic permittivity. The principal indices are listed lowest first, and the birefringence is their spread.", "Tensors have x along a and y in the plane of a and b, and a Born tensor is that of the atom at its site's listed position, with a row for each direction of the field. An element's sites are numbered in the structure's order.", "The values leave out spin–orbit coupling.", "The remaining notes are on the crystal's structure and ground state.", "Nd is calculated as trivalent, with its 4f electrons held in the core, so their moment and levels are left out. Its PAW file is pslibrary's, regenerated with an added f projector that was set by agreement with VASP.", "r²SCAN can choose the wrong magnetic order, or give one to a crystal that really has none."], "caution": "Some of these results are doubtful; see the notes after them.", "structure": {"cell": {"a": 10.906, "b": 7.416, "c": 7.639}, "sites": [["Nd", "4a", 0, 0, 0], ["Nd", "8g", 0.221, 0.3059, 0.25], ["Re", "4b", 0, 0.5, 0], ["O", "4c", 0, 0.4222, 0.25], ["O", "8g", 0.1309, 0.0249, 0.25], ["O", "16h", 0.1253, 0.3154, 0.5383]], "relaxed_in": "r²SCAN", "starting_structure": "a measured one from the Crystallography Open Database"}, "values": {"electronic_permittivity": 4.72, "refractive_index": 2.17, "principal_refractive_indices": [2.145, 2.158, 2.213], "birefringence": 0.069, "reflectance_below_the_gap": 0.137, "electronic_polarisability_Å3_per_formula_unit": 20.4, "electronic_permittivity_tensor": [[4.66, 0, 0], [0, 4.6, 0], [0, 0, 4.9]], "born_charges_e": [{"site": "Nd1", "mean": 4.16, "tensor": [[3.52, 0, 0], [0, 4.34, 0.02], [0, 0.29, 4.63]]}, {"site": "Nd2", "mean": 4.18, "tensor": [[4.82, 0.08, 0], [-0.16, 3.96, 0], [0, 0, 3.75]]}, {"site": "Re", "mean": 6.16, "tensor": [[6.19, 0, 0], [0, 6.81, 0.33], [0, -0.67, 5.48]]}, {"site": "O1", "mean": -2.58, "tensor": [[-1.69, 0, 0], [0, -1.32, 0], [0, 0, -4.73]]}, {"site": "O2", "mean": -2.81, "tensor": [[-2.87, -0.03, 0], [0.17, -2.99, 0], [0, 0, -2.57]]}, {"site": "O3", "mean": -2.62, "tensor": [[-2.98, 1.18, -0.18], [1.14, -2.95, 0.2], [-0.3, 0.21, -1.94]]}]}, "ground_state": {"method": "r²SCAN", "program": "our DFT code", "energy_above_hull_meV_per_atom": 40, "magnetic_order_without_4f_moments": "antiferromagnetic"}, "notes_on_the_results": {"notes": ["Where the gap without exact exchange is narrow or closed, as it is here, HSE06's electronic permittivity can be far off.", "The structure's stability wasn't tested in HSE06. In r²SCAN a vibration at Γ is imaginary, at 69i cm⁻¹.", "The remaining notes are on the crystal's structure and ground state.", "Without a U, the gap in r²SCAN of a compound with moments on an open d shell can be several times too narrow.", "The ground state leaves out spin–orbit coupling, which is strong on Re, and can change or remove the moments, and with them the order and any gap."]}, "run_times": {"this_property": ["Our DFT code, HSE06 single point (22 atoms, 36 k-points, spin-polarised): 9.4 min on 16 vCPUs (Intel Xeon).", "Our DFT code, HSE06 DFPT permittivity and Born charges with their ground state (22 atoms, 36 k-points, spin-polarised): 24 min on 32 vCPUs (Intel Xeon).", "Together these used 16 vCPU-hours."]}}